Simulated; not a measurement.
{"material": "amorphous SiO₂/largely crystalline HfO₂ with an oxide layer of Ba, at 3.6×10¹⁴ cations/cm²", "family": "thinner and thicker dipole layers between amorphous silica and largely crystalline hafnia", "design": {"dopant": "Ba", "codopant": null, "share": 50, "cations": 4}, "added_cations_1e14_per_cm2": {"Ba": 3.63}, "method": "Learned potentials made this structure. NEP89 quenched the two films, and PET-MAD relaxed them, and then, with every mass set to 25 u, melted the middle of the stack at 5000 K, held it at 3200 K for 4.5 ps, cooled it to 1400 K in 9 ps and then to 100 K, and relaxed it. r²SCAN at 500 eV (PAW, Γ point, dipole correction) then relaxed it for up to 12 steps, towards 0.12 eV/Å. Atoms tagged 0 stayed where the potentials put them, and those tagged 2 moved as one body. The undoped stacks' and crystalline oxides' values were calculated beforehand in the DFT code, with the same PAW files. A threshold shift is the vacuum step of a blank, which is the same stack with a layer of HfO₂, less this stack's. The blank's layer has as many cations as this one. What HSE06 adds to the blank is taken from a blank with eight. No cell was tested for whether bonds still join the silica to the hafnia.", "check_against_measurements": "At this dose the method failed its check. With La, Al and Y, mean shifts from the blank were 0.165 V off, where predicting no shift gives 0.166, though the three came out in the measured order. From the stack with no layer, which wasn't the check's zero, they were 0.05 V off. The measured values were interpolated or scaled from other doses, and the other elements and quantities are unchecked at this one. No measured shift was compared for Ba.", "limits": "There is no silicon channel, gate metal or fixed charge, and the layer was put at the interface by hand. The potentials have no explicit long-range electrostatics. PET-MAD's energies favour large dipoles more than r²SCAN's do, so it probably exaggerates differences between layers. The slab's free faces can set its gap. The melt's height is fixed by an assumed volume for each oxide, which the added thickness mostly repeats.", "note": "This is one small glass. Its step scatters from glass to glass by 0.6 to 1.2 V, depending on the layer, so only the mean of many is a prediction. A state's shares are as the DFT code divides it among the atoms, and another division would give other shares.", "zero_of_the_shifts": "The blank only adds HfO₂ to HfO₂, which should shift nothing, yet its vacuum step lies 0.21 ± 0.05 V from that of the stack with no layer, for an unknown cause. So the zero of these shifts is unsure by about that much, and those from the blank were mostly more negative than the measured ones.", "threshold_shift_of_all_cells_V": {"mean": -0.871, "standard_error": 0.087, "cells": 127, "mean_from_the_stack_with_no_layer": -0.658}, "r2SCAN": {"vacuum_step_hafnia_less_silica_eV": -0.127, "slab_gap_eV": 4.107, "highest_filled_state_shares": {"O": 0.95, "Si": 0.0, "Hf": 0.04, "Ba": 0.0}, "lowest_empty_state_shares": {"O": 0.66, "Si": 0.27, "Hf": 0.01, "Ba": 0.05}, "threshold_shift_V": -1.261, "largest_force_left_eV_per_angstrom": 0.119, "dopants": {"Ba": {"effective_coordination_number": 5.43, "oxygen_bond_angstrom": 2.706, "share_of_its_oxygens_on_Si": 0.63, "share_of_its_oxygens_on_Hf": 0.58}}, "Si_O_Si_bridges": 44, "oxygens_on_one_Si": 9, "O_O_bonds": 0}, "structure_from_the_learned_potentials": {"cell_angstrom": [10.5, 10.5, 28.0], "elements": "O O Si O Si O O O O O Si Si O O O O O O O Si O O Si O O O O O Si O O O O Si O Si O Si O O Si O O O Si O O O Si O Si Si Si Si Si O O O O O O O O O Si Si Si Si O Si O Si O O O Hf O O O O O O O Hf Hf O O O O O Hf Hf O O O O O O Hf Hf O O Hf O Hf O O Hf Hf O Hf Hf O O Hf O Hf O O Hf O O O O O O Hf O Hf O O Hf O O O Hf O Hf Hf O O Hf Hf O O Ba Ba O O Ba Ba O", "tags": "11101100100001111100010011001010101110101001101101000000001100000111111121221212111222211121221111211111122112211222122221212222112211121122211211111111", "positions_angstrom": [[1.901, 3.566, 12.004], [10.186, 4.796, 9.51], [1.237, 0.723, 9.255], [2.556, 7.418, 8.654], [1.551, 1.931, 11.875], [2.859, 9.556, 14.255], [2.048, 0.667, 7.827], [3.734, 3.728, 5.894], [1.313, 9.655, 9.741], [0.396, 8.59, 7.61], [4.088, 7.032, 8.304], [5.14, 9.681, 6.775], [4.251, 5.845, 7.216], [3.652, 1.374, 15.349], [6.683, 8.609, 10.132], [7.571, 2.023, 14.998], [0.16, 7.384, 9.808], [0.978, 0.914, 15.182], [7.866, 5.01, 7.505], [4.957, 4.532, 6.578], [5.914, 10.472, 7.976], [8.18, 10.493, 9.324], [1.022, 4.642, 8.468], [4.654, 8.32, 7.514], [0.056, 1.477, 12.063], [5.433, 4.137, 11.277], [7.579, 8.41, 7.805], [7.849, 2.363, 8.244], [2.473, 0.593, 14.532], [9.134, 9.117, 5.733], [2.513, 1.388, 13.067], [1.551, 3.405, 7.556], [7.364, 4.36, 9.854], [1.189, 8.236, 8.958], [7.588, 8.647, 12.678], [10.0, 6.119, 10.515], [5.99, 6.707, 11.858], [7.139, 3.821, 8.324], [3.4, 5.721, 11.761], [9.204, 5.132, 5.362], [2.031, 4.962, 11.223], [6.347, 9.361, 5.7], [3.873, 10.435, 6.102], [2.188, 4.85, 9.6], [7.272, 7.724, 11.418], [7.524, 7.031, 5.618], [7.442, 3.651, 12.758], [2.081, 1.559, 10.358], [2.306, 0.413, 6.244], [7.791, 2.09, 10.806], [7.704, 5.474, 5.956], [7.001, 9.549, 8.8], [0.225, 5.644, 5.749], [2.143, 3.384, 6.014], [7.676, 8.526, 6.18], [5.615, 3.677, 7.795], [6.231, 4.824, 5.55], [2.024, 1.841, 5.51], [4.793, 6.401, 9.625], [10.229, 1.438, 9.2], [0.423, 7.21, 5.293], [0.58, 5.734, 7.343], [1.295, 9.807, 5.578], [1.266, 4.502, 5.185], [0.193, 8.676, 6.018], [4.943, 5.71, 11.097], [7.004, 3.521, 11.204], [8.6, 1.529, 9.437], [8.545, 6.639, 11.032], [9.546, 4.52, 15.736], [7.892, 4.698, 15.282], [8.036, 3.414, 14.257], [9.187, 6.804, 20.981], [5.698, 5.463, 17.253], [7.438, 9.556, 22.754], [5.69, 8.268, 22.374], [4.059, 0.154, 19.122], [2.192, 4.284, 20.791], [3.857, 6.622, 15.232], [3.942, 1.874, 22.813], [9.102, 5.401, 17.264], [5.872, 7.95, 16.953], [5.708, 0.122, 17.006], [9.194, 3.025, 22.379], [0.439, 0.44, 21.28], [5.696, 4.276, 20.794], [0.443, 1.874, 22.808], [9.839, 3.185, 16.744], [0.347, 0.161, 19.05], [5.58, 2.67, 17.075], [9.188, 8.268, 22.373], [9.153, 9.393, 18.606], [3.935, 9.558, 22.748], [7.439, 7.116, 22.801], [2.217, 0.143, 17.334], [9.136, 7.911, 17.086], [3.954, 5.392, 19.129], [7.424, 8.14, 18.998], [7.439, 5.685, 21.274], [7.267, 1.455, 17.117], [7.401, 0.189, 19.005], [3.944, 2.867, 18.947], [5.7, 9.311, 18.62], [0.458, 2.802, 18.949], [2.151, 9.192, 18.662], [3.937, 7.118, 22.8], [3.939, 4.313, 22.746], [2.238, 3.996, 18.718], [0.543, 1.397, 17.304], [0.435, 9.559, 22.745], [3.938, 5.687, 21.274], [7.413, 6.712, 17.601], [7.598, 2.875, 18.535], [7.444, 1.872, 22.815], [3.94, 0.44, 21.286], [0.441, 4.315, 22.742], [3.929, 6.623, 17.248], [5.693, 9.526, 20.796], [2.19, 6.806, 20.976], [5.694, 3.022, 22.381], [2.192, 1.554, 20.992], [9.142, 0.403, 17.045], [5.689, 6.8, 20.984], [0.445, 5.408, 19.112], [2.187, 9.53, 20.79], [9.192, 4.279, 20.791], [2.192, 3.026, 22.377], [5.693, 1.551, 20.999], [3.938, 1.42, 17.429], [0.233, 5.642, 15.486], [9.19, 1.554, 20.995], [7.441, 0.437, 21.287], [2.22, 2.672, 17.116], [0.372, 8.151, 18.939], [7.435, 5.383, 19.178], [2.188, 8.27, 22.37], [3.94, 8.147, 18.667], [5.674, 4.034, 18.652], [0.439, 5.689, 21.269], [7.444, 4.312, 22.749], [9.184, 9.529, 20.794], [9.299, 3.956, 18.729], [0.401, 6.686, 17.491], [0.44, 7.119, 22.796], [0.681, 5.814, 11.679], [9.236, 0.332, 13.674], [2.534, 3.847, 14.899], [2.258, 5.338, 17.21], [9.679, 3.55, 14.268], [1.767, 7.383, 14.176], [5.384, 8.634, 14.492], [1.986, 7.86, 16.986]]}, "structure_after_r2SCAN": {"cell_angstrom": [10.5, 10.5, 28.0], "elements": "O O Si O Si O O O O O Si Si O O O O O O O Si O O Si O O O O O Si O O O O Si O Si O Si O O Si O O O Si O O O Si O Si Si Si Si Si O O O O O O O O O Si Si Si Si O Si O Si O O O Hf O O O O O O O Hf Hf O O O O O Hf Hf O O O O O O Hf Hf O O Hf O Hf O O Hf Hf O Hf Hf O O Hf O Hf O O Hf O O O O O O Hf O Hf O O Hf O O O Hf O Hf Hf O O Hf Hf O O Ba Ba O O Ba Ba O", "tags": "11101100100001111100010011001010101110101001101101000000001100000111111121221212111222211121221111211111122112211222122221212222112211121122211211111111", "positions_angstrom": [[1.998, 3.532, 11.942], [10.192, 4.748, 9.486], [1.251, 0.73, 9.251], [2.556, 7.418, 8.654], [1.792, 1.887, 11.746], [3.221, 9.36, 13.555], [2.048, 0.667, 7.827], [3.734, 3.728, 5.894], [1.316, 9.659, 9.742], [0.396, 8.59, 7.61], [4.088, 7.032, 8.304], [5.14, 9.681, 6.775], [4.251, 5.845, 7.216], [4.262, 0.899, 14.882], [6.691, 8.591, 10.11], [7.964, 1.741, 14.646], [0.176, 7.362, 9.801], [1.493, 0.572, 14.771], [7.866, 5.01, 7.505], [4.957, 4.532, 6.578], [5.914, 10.472, 7.976], [8.19, 10.489, 9.302], [1.022, 4.642, 8.468], [4.654, 8.32, 7.514], [0.386, 1.215, 11.941], [5.424, 4.106, 11.279], [7.579, 8.41, 7.805], [7.849, 2.363, 8.244], [2.959, 0.355, 14.058], [9.134, 9.117, 5.733], [2.966, 1.407, 12.765], [1.551, 3.405, 7.556], [7.338, 4.365, 9.842], [1.189, 8.236, 8.958], [7.771, 8.567, 12.567], [10.035, 6.073, 10.484], [6.058, 6.671, 11.797], [7.139, 3.821, 8.324], [3.431, 5.708, 11.718], [9.204, 5.132, 5.362], [2.065, 4.93, 11.185], [6.347, 9.361, 5.7], [3.873, 10.435, 6.102], [2.208, 4.864, 9.564], [7.342, 7.663, 11.338], [7.524, 7.031, 5.618], [7.449, 3.651, 12.713], [2.212, 1.639, 10.177], [2.306, 0.413, 6.244], [7.813, 2.089, 10.779], [7.704, 5.474, 5.956], [7.001, 9.549, 8.8], [0.225, 5.644, 5.749], [2.143, 3.384, 6.014], [7.676, 8.526, 6.18], [5.615, 3.677, 7.795], [6.231, 4.824, 5.55], [2.024, 1.841, 5.51], [4.81, 6.39, 9.604], [10.24, 1.441, 9.181], [0.423, 7.21, 5.293], [0.58, 5.734, 7.343], [1.295, 9.807, 5.578], [1.266, 4.502, 5.185], [0.193, 8.676, 6.018], [4.979, 5.696, 11.069], [7.008, 3.501, 11.179], [8.615, 1.523, 9.422], [8.567, 6.558, 10.952], [10.097, 4.181, 15.285], [8.376, 4.444, 15.072], [8.344, 3.192, 14.003], [9.757, 6.396, 20.491], [6.215, 5.064, 16.733], [8.007, 9.148, 22.264], [6.26, 7.86, 21.885], [4.627, -0.23, 18.648], [2.761, 3.876, 20.301], [4.374, 6.346, 14.786], [4.511, 1.466, 22.323], [9.743, 5.049, 16.869], [6.399, 7.56, 16.508], [6.264, -0.266, 16.552], [9.763, 2.617, 21.889], [1.009, 0.032, 20.79], [6.265, 3.868, 20.304], [1.013, 1.466, 22.318], [10.394, 2.821, 16.25], [0.908, -0.237, 18.545], [6.122, 2.298, 16.627], [9.758, 7.86, 21.883], [9.724, 8.982, 18.099], [4.504, 9.15, 22.259], [8.008, 6.708, 22.311], [2.788, -0.214, 16.868], [9.725, 7.542, 16.56], [4.525, 5.011, 18.643], [8.014, 7.741, 18.466], [8.009, 5.277, 20.785], [7.814, 1.078, 16.743], [7.969, -0.201, 18.529], [4.495, 2.482, 18.496], [6.268, 8.9, 18.16], [1.037, 2.411, 18.458], [2.696, 8.826, 18.191], [4.506, 6.71, 22.311], [4.509, 3.905, 22.256], [2.808, 3.627, 18.221], [1.124, 1.051, 16.827], [1.004, 9.151, 22.255], [4.507, 5.279, 20.785], [7.974, 6.294, 17.062], [8.161, 2.508, 18.099], [8.013, 1.464, 22.326], [4.51, 0.032, 20.797], [1.011, 3.907, 22.252], [4.508, 6.299, 16.78], [6.263, 9.118, 20.306], [2.76, 6.398, 20.487], [6.263, 2.614, 21.891], [2.762, 1.146, 20.502], [9.686, 0.049, 16.537], [6.259, 6.392, 20.494], [1.047, 5.002, 18.645], [2.756, 9.122, 20.301], [9.761, 3.871, 20.301], [2.762, 2.618, 21.887], [6.262, 1.143, 20.509], [4.489, 1.04, 16.992], [0.776, 5.281, 15.009], [9.76, 1.146, 20.505], [8.01, 0.029, 20.798], [2.818, 2.327, 16.594], [0.923, 7.747, 18.473], [7.965, 5.012, 18.662], [2.758, 7.862, 21.88], [4.491, 7.785, 18.216], [6.217, 3.673, 18.179], [1.008, 5.281, 20.779], [8.014, 3.904, 22.259], [9.753, 9.121, 20.304], [9.884, 3.569, 18.263], [0.997, 6.29, 17.037], [1.009, 6.711, 22.307], [0.713, 5.763, 11.633], [9.672, -0.02, 13.594], [3.693, 3.651, 14.456], [2.834, 4.999, 16.73], [9.962, 3.29, 13.792], [2.176, 7.182, 13.856], [5.697, 8.724, 14.248], [2.547, 7.534, 16.523]]}, "run_times": ["melt and quench of 2 cells with the learned potential PET-MAD, 64 runs (152 atoms): 2,449 to 5,325 s each on 4 vCPUs (AMD EPYC, Intel Xeon).", "r²SCAN relaxation, 127 runs (152 atoms): 85 to 1,193 s each on 16 vCPUs (AMD EPYC, Intel Xeon).", "HSE06 single point, 4 runs (152 atoms): 328 to 542 s each on 16 vCPUs (AMD EPYC)."]}